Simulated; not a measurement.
{"formula": "Ag2SnSe3", "space_group": "Imm2", "property": "point defect", "of": {"defect": "Se on Sn's site"}, "method": {"name": "r²SCAN+rVV10 supercell at one k-point, searched from several starting structures in PBEsol, corrected for its size, and set against HSE06's band edges", "program": "VASP 6.6.1, with our DFT code for the band edges and the permittivity, and pydefect 0.10.1 for the correction", "known_error": "This sort of defect wasn't checked systematically, but donors' levels deeper than 0.1 eV were 0.4 eV from measured ones on average, and anion vacancies' 0.6 eV; formation energies were 0.5 eV off for Schottky and Frenkel pairs, nearly all in halides, and a like calculation of neutral oxygen vacancies was 0.8 eV off; those tests had no host whose gap r²SCAN closes."}, "notes": ["Charges from +2 to −2 were calculated, in a supercell of 48 atoms whose images lie 10.4 Å apart. There, at one mean-value k-point, away from Γ, VASP relaxed 16 defect structures with PBEsol, and then, with r²SCAN+rVV10, the best at each charge that the defect held. A relaxation stops, often at its first step in the second functional, once it is predicted to gain under 4 meV more in the first or 8 meV in the second, and that gain is counted. One that runs out of steps may have up to 50 meV left. The size correction (after Kumagai and Oba) uses a static permittivity of 10.0 to 13.0 by axis, from our DFT code's perturbation theory with r²SCAN. That functional gives this crystal next to no gap, so the permittivity is a rough one, from a coarse k-mesh that avoids the points of high symmetry, and with the response to a field in HSE06.", "Only the nearest neighbours are listed, so longer bonds may be left out.", "The values leave out spin–orbit coupling.", "The remaining notes are on the crystal's structure and ground state.", "r²SCAN+rVV10 puts Cu's and Ag's filled d levels too high, so such a compound's gap is typically 0.6 to 1.1 eV too narrow, and can close."], "caution": "Some of these results are doubtful; see the notes after them.", "values": {"host_band_gap_eV": 0.11, "stable_charges": [0], "transition_levels": [], "formation_energy_with_fermi_level_at_valence_band_top_eV": {"0": 0.9, "-1": 1.47, "-2": 2.09}, "formation_energy_with_fermi_level_in_mid_gap_eV": 0.9, "growth_for_these_energies": {"favours_the_defect": "most", "chemical_potentials_from_elements_at_0_K_eV": {"Se": -0.05, "Sn": -1.24}, "in_equilibrium_with": ["the phases into which the crystal would decompose, in its place", "solid AgSe₂ (structure by analogy)"]}, "opposite_growth": {"chemical_potentials_from_elements_at_0_K_eV": {"Se": -0.19, "Sn": -0.95}, "in_equilibrium_with": ["the phases into which the crystal would decompose, in its place", "solid Ag₈SnSe₆ from the Materials Project", "solid AgSnSe₂ from the Materials Project"], "adds_to_formation_energy_eV": 0.43}}, "structure": {"cell": {"a": 4.216, "b": 12.638, "c": 6.156}, "sites": [["Ag", "4d", 0, 0.3357, 0], ["Sn", "2a", 0, 0, 0.0338], ["Se", "2b", 0, 0.5, 0.2707], ["Se", "4d", 0, 0.1679, 0.2512]], "relaxed_in": "r²SCAN+rVV10", "starting_structure": "a calculated one from the Open Quantum Materials Database"}, "ground_state": {"method": "r²SCAN+rVV10", "program": "our DFT code", "energy_above_hull_meV_per_atom": 34, "magnetic_order": "none"}, "notes_on_the_results": {"notes": ["Aligned by the mean electrostatic potential, HSE06's valence-band top lies 0.35 eV below r²SCAN+rVV10's, and its conduction-band bottom 0.19 eV below r²SCAN+rVV10's, whose bands overlap by 0.05 eV with the supercell's settings. Since its bands meet or nearly do, r²SCAN+rVV10's edges needn't be the same states as HSE06's, so whatever rests on them is rough. Unless it is said below, a deep level stays put while those edges move, so its depth changes by that edge's shift.", "The defect is neutral at every Fermi level, with no level in the gap. No negative state was found to be stable in the gap (though the crossing (0/−1) lies only 0.46 eV inside the conduction band).", "At a charge of 0, it has 2 Se at 2.35 Å, where Sn had 4 Se at 2.51 to 2.66 Å (of which 2 Se are now 2.99 Å away).", "These energies put the crystal 34 meV per atom above its competing phases of other formulas, so it is taken as level with them, which narrows the chemical potentials' range or fixes them.", "The remaining notes are on the crystal's structure and ground state.", "Another structure of this formula, one built by analogy in space group Cc, lies 16 meV per atom below the crystal."]}, "run_times": {"this_property": ["Our DFT code, r²SCAN single point, 2 runs (6 atoms): 8 s (72 k-points) and 24 s (540 k-points) on 4 vCPUs (AMD EPYC).", "Our DFT code, r²SCAN single point with band energies, 2 runs (6 atoms, 320 k-points): 13 s (bands at 210 k-points) and 27 s (bands at 711 k-points) on 16 vCPUs (AMD EPYC).", "Our DFT code, r²SCAN single point with band energies, 3 runs (6 atoms): from 12 s (135 k-points, bands at 4 k-points) to 23 s (320 k-points, bands at 36 k-points) on 4 vCPUs (AMD EPYC), summing to 56 s.", "Our DFT code, HSE06 single point with band energies, 3 runs (6 atoms, 135 k-points): from 2.1 min (bands at 5 k-points) to 2.4 min (bands at 7 k-points) on 16 vCPUs (AMD EPYC), summing to 6.8 min.", "Our DFT code, HSE06 single point (6 atoms, 135 k-points): 65 s on 16 vCPUs (AMD EPYC).", "Our DFT code, r²SCAN DFPT permittivity and Born charges with their ground state, stopped by an error (6 atoms, 48 k-points): 80 s on 16 vCPUs (AMD EPYC).", "Our DFT code, HSE06 DFPT permittivity and Born charges with their ground state (6 atoms, 48 k-points): 24 min on 16 vCPUs (AMD EPYC).", "Our DFT code, r²SCAN DFPT Γ-point phonons with their ground state (6 atoms, 48 k-points): 8.5 min on 4 vCPUs (AMD EPYC).", "pydefect, finite-size charge corrections, 13 runs: 2 to 3 s each on 4 vCPUs, summing to 36 s.", "Its runs, timed or not, include those on the perfect crystal, and any on an element, but not those behind its hull of competing phases."]}}